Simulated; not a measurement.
{"formula": "SrSc2Te4", "space_group": "Pnma", "property": "spin–orbit splittings at the band edges", "method": {"name": "r²SCAN with spin–orbit coupling", "program": "dft", "known_error": "In our tests on 11 semiconductors with no atom heavier than tellurium, r²SCAN's split-off energies were typically 5% under the measured ones (in Carrier and Wei, arXiv:cond-mat/0403409), while its gaps are usually too narrow, and its spin splittings have had only one test against measurement (Sakano et al., arXiv:1205.3005)."}, "notes": ["The bands, and so the gap, were made self-consistent with spin–orbit coupling, with no atom moved.", "The crystal has an inversion, which with time reversal keeps every level twofold, so no band's spins are split.", "The remaining notes are on the crystal's structure and ground state.", "Without spin–orbit coupling, a narrow gap in r²SCAN+rVV10 of a compound of Sb, Te, Hg or Tl can be too wide as well as too narrow.", "With spin–orbit coupling a gap in r²SCAN+rVV10 is usually too narrow, so it needn't be nearer the real one than the gap without."], "caution": "Some of these results are doubtful; see the notes after them.", "values": {"r²SCAN_gap_without_the_coupling_eV": 0.71, "r²SCAN_gap_with_the_coupling_eV": 0.51, "valence_top_at": "Γ", "conduction_bottom_at": "Γ", "valence_spin_splitting_meV": 0, "valence_spin_splitting_coefficient_α_eV_Å": 0, "conduction_spin_splitting_meV": 0, "conduction_spin_splitting_coefficient_α_eV_Å": 0}, "structure": {"cell": {"a": 13.203, "b": 4.229, "c": 15.368}, "sites": [["Sr", "4c", 0.238, 0.25, 0.1729], ["Sc", "4c", 0.0536, 0.25, 0.3883], ["Sc", "4c", 0.0845, 0.25, 0.9059], ["Te", "4c", 0.0933, 0.25, 0.5735], ["Te", "4c", 0.2981, 0.25, 0.8424], ["Te", "4c", 0.3757, 0.25, 0.5324], ["Te", "4c", 0.4682, 0.25, 0.2857]], "relaxed_in": "r²SCAN+rVV10", "starting_structure": "a calculated one from the Materials Project"}, "ground_state": {"method": "r²SCAN+rVV10", "program": "dft", "energy_above_hull_meV_per_atom": 0, "magnetic_order": "none"}, "notes_on_the_results": {"notes": ["Without the coupling, the valence edge at Γ has three levels within 232 meV. With it, the second pair of levels there lies 130 meV lower than the first, and the third 361 meV lower. The closest fit to one threefold level has a split-off energy of 253 meV. That doesn't count as a value, since without the coupling another level lies only 165 meV beyond them, and may be among those pairs.", "Without the coupling, the conduction edge isn't a threefold level that lies clear of the other bands, so it gets no split-off energy.", "The remaining notes are on the crystal's structure and ground state.", "The ground state's band edges weren't searched for again with spin–orbit coupling, so its gap with that may be too wide."]}, "run_times": {"this_property": ["r²SCAN single point (28 atoms, 12 k-points): 29 s on 4 vCPUs (AMD EPYC).", "r²SCAN single point (28 atoms, 60 k-points): 24 s on 16 vCPUs (AMD EPYC).", "r²SCAN single point with band energies, 2 runs (28 atoms, 28 k-points): 15 s (bands at 4 k-points) and 42 s (bands at 63 k-points) on 16 vCPUs (AMD EPYC).", "r²SCAN+SOC single point with band energies (28 atoms, 20 k-points, with a search for the band edges over many further k-points): 54 s on 16 vCPUs (AMD EPYC).", "Together these used 38 vCPU-minutes."]}}